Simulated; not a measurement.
{"formula": "TiVC", "space_group": "I-42d", "property": "orbital make-up of the electronic states", "method": {"name": "r²SCAN, with Löwdin's projections of the states", "program": "our DFT code", "known_error": "In our tests on 61 crystals, our DFT code and VASP agreed within 0.05 eV on a centre and 1 point on a share nine times in ten, but another choice of orbitals often changes a share by 10 to 60% of itself, and typically moves a centre by 0.1 eV, or by 0.3 for an early metal's d and 0.7 for a metal's p."}, "notes": ["Our DFT code projects the states on free atoms' orbitals, made orthogonal by Löwdin's method, and our own script averages over energy, so counts and shares are approximate.", "A shell's centre is the mean energy of the middle 80% of its filled states, over all its element's atoms, and its marks are the means around their 10% and 90% points. Its count includes its share of the bonds, so a formally empty shell has one too.", "Energies are from the Fermi level, and states are counted down to −17 eV. A shell may have gaps between its marks, so its centre is a mean and needn't be a level. Weight in a distant band can pull a mark far out, and the centre too.", "Densities of states are of both spins, and are converged to about 5%, except beside narrow peaks and in dips. Those at the Fermi level are averaged over about 0.1 eV, so beside a steep edge they take in its tail.", "The rest of the states lies in shells that aren't named, such as most elements' outer s, or in no orbital, as between the atoms. Most metals' empty p shells aren't projected on, so their neighbours' counts and shares take in part of that weight."], "structure": {"cell": {"a": 6.899, "c": 6.049}, "sites": [["Ti", "8d", 0.0417, 0.25, 0.125], ["V", "8d", 0.4463, 0.25, 0.125], ["C", "8d", 0.7381, 0.25, 0.125]], "relaxed_in": "r²SCAN", "starting_structure": "a calculated one from the Alexandria database"}, "values": {"filled_shells": {"Ti 3d": {"electrons_per_atom": 2.9, "centre_eV": -2.17, "lower_mark_eV": -6.4, "upper_mark_eV": -0.5}, "V 3d": {"electrons_per_atom": 3.8, "centre_eV": -2.11, "lower_mark_eV": -5.6, "upper_mark_eV": -0.5}, "C 2p": {"electrons_per_atom": 3.4, "centre_eV": -3.97, "lower_mark_eV": -5.3, "upper_mark_eV": -2.6}}, "states_at_the_fermi_level_per_eV_per_atom": 0.44, "mean_states_per_eV_per_atom_in_ranges_from_the_fermi_level": {"−1.5 to 0 eV": 0.8, "−0.3 to 0 eV": 0.44, "0 to 0.3 eV": 0.52, "0 to 1.5 eV": 0.8}, "shares_at_the_fermi_level_percent": {"V 3d": 52, "Ti 3d": 41, "C 2p": 3, "the rest": 4}, "states_at_the_fermi_level_per_eV_per_atom_of_its_element": {"Ti 3d": 0.55, "V 3d": 0.69, "C 2p": 0.038}}, "ground_state": {"method": "r²SCAN", "program": "our DFT code", "energy_above_hull_meV_per_atom": 69, "magnetic_order": "none"}, "notes_on_the_results": {"notes": ["Within 1.5 eV of the Fermi level the density of states, per eV and atom and averaged over about 0.1 eV, is highest (1.46) at −1.25 eV. It stays above half of that from −1.73 to −0.93 eV. Within 1.5 eV of the Fermi level it is lowest (0.44) at −0.05 eV."]}, "run_times": {"this_property": ["Our DFT code, r²SCAN single point with density of states (12 atoms, 8×8×8 k-mesh, 15×15×15 k-mesh for the density of states): 34 s on 16 vCPUs (AMD EPYC)."]}}